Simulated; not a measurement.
{"formula": "CrMnIr6", "space_group": "P4/mmm", "property": "magnetocrystalline anisotropy and orbital moments", "method": {"name": "r²SCAN with spin–orbit coupling, in the projected form, by second variation, summed by tetrahedra", "program": "dft", "known_error": "On 20 ferromagnetic metals in our tests, given their measured structures and orders, it had the measured easy direction for 16 and the anisotropy constant within a factor of two for 10, but another order can reverse its sign. r²SCAN has no unique form for spins that can tilt. On 60 random magnets with small cells, in the DFT code but with smearing, older PAW data and coarser k-meshes, the spin–orbit part in its multicollinear form, which we trust less, differed from the projected form's by a median of 21%, and had the other sign for 6. In the projected form, second variation came within 10% of self-consistent runs for 56 of the 58 of those that had both."}, "notes": ["The anisotropy is for 0 K, and includes the dipolar energy. We haven't tested the orbital moments against measurements.", "An element's sites are numbered as they come in the structure.", "The remaining notes are on the crystal's structure and ground state.", "r²SCAN puts the magnetic metals Cr, Fe and Co too low in energy beside many of their compounds, so one that has been made can seem unstable, most of all where that element is among its competing phases.", "r²SCAN can give a metal moments that are too large, or that the real one lacks, and can choose the wrong order."], "caution": "Some of these results are doubtful; see the notes after them.", "structure": {"cell": {"a": 5.388, "c": 3.808}, "sites": [["Cr", "1a", 0, 0, 0], ["Mn", "1c", 0.5, 0.5, 0], ["Ir", "2f", 0, 0.5, 0], ["Ir", "4k", 0.2477, 0.2477, 0.5]], "relaxed_in": "r²SCAN", "starting_structure": "a calculated one from the Alexandria database"}, "values": {"anisotropy_constant_MJ_per_m3": -0.18, "anisotropy_energy_meV_per_magnetic_atom": -0.062, "easy_plane_at_right_angles_to": "c", "direction_is_clear_of_the_k_point_error": false, "spin_magnetisation_T": 0.38, "orbital_moments_μB": {"spins along c": {"Cr": 0.061, "Mn": 0.099, "Ir1": 0.122, "Ir2": 0.087}, "spins along a": {"Cr": 0.078, "Mn": 0.082, "Ir1": 0.09, "Ir2": 0.101}}}, "ground_state": {"method": "r²SCAN", "program": "dft", "energy_above_hull_meV_per_atom": 5, "magnetic_order": "ferromagnetic"}, "notes_on_the_results": {"notes": ["Spin–orbit coupling is added to the collinear state by second variation. In r²SCAN the spin moments within atomic spheres are Cr 2.10, Mn 3.37, Ir1 −0.31, Ir2 −0.28 μB. The magnetic atoms are taken to be those of Cr and Mn.", "The spins come out lying in the plane at right angles to c. Along c they cost 0.062 meV per magnetic atom more, so K = −0.179 MJ/m³, to within about 0.155 from the k-points and how they are summed. Within the plane, a is easier than [110] by 0.108 meV per magnetic atom. K is too near its error, so which direction is easier isn't settled.", "In meV per magnetic atom, the energy along a less that along c is made of −0.102 from spin–orbit coupling in second variation with smearing, +0.038 from removing the smearing and +0.002 from the dipolar fields between the atoms (without a sample's shape). Half the change in each element's spin–orbit energy is Cr +0.110, Mn −0.116, Ir −0.397. That splits what two elements cause together equally between them, and would add up to the first part if second order were exact. Here the shares add up to −0.403, which is far from it, so they are at best a rough guide to which element causes the anisotropy.", "Orbital moments are means over a site's atoms, projected on orthogonalised (Löwdin) atomic orbitals, in second variation, and positive where parallel to the atom's spin.", "The anisotropy field 2|K|/M would be 1.19 T, but no field, magnetic hardness or energy product is given as a value, since K's sign isn't settled.", "The elements' parts add up to far more than the first part, as second order isn't enough, so second variation may be far off a self-consistent result.", "The dipolar part is summed over the spin density of the run without spin–orbit coupling. It leaves out each atom's field on itself, taking an atom to be all the points that lie nearest to it.", "In its projected form, r²SCAN sees the spin density only along the direction that is being tested, so a tilt of the spins away from that direction has no exchange field.", "By the DFT code's own check, second variation's spin–orbit part may be off even in sign, through terms of higher order in the coupling or too coarse a k-mesh.", "The finest k-mesh has 11,664 points. The directions' energies are summed on it by tetrahedra, which have no smearing but converge more slowly with the k-mesh. The density, the spin and orbital moments and the elements' shares have a Gaussian smearing of 0.1 eV. The PAW data and the cutoff, of 627 eV, are the defaults of the DFT code."]}, "run_times": {"this_property": ["r²SCAN single point (8 atoms, 432 k-points, spin-polarised): 39 s on 4 vCPUs (Intel Xeon).", "NumPy and SciPy, dipolar sum over the spin density: 6 s on 4 vCPUs (Intel Xeon).", "r²SCAN single point with force-theorem magnetic anisotropy, continued from the converged state, 2 runs (8 atoms, 432 k-points, spin-polarised): 4.7 min (3,456-point k-mesh for the non-self-consistent bands) and 10 min (11,664-point k-mesh for the non-self-consistent bands) on 4 vCPUs (Intel Xeon).", "Together these used 63 vCPU-minutes."]}}